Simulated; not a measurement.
{"formula": "Hf2FeIr", "space_group": "Fm-3m", "property": "magnetic moments under pressure", "method": {"name": "r²SCAN, from cells of slightly less and more volume with the shape and atoms relaxed, at 0 K", "program": "dft", "known_error": "In our tests of r²SCAN on three strongly magnetic metals, the net moment's fall with pressure was within 12% of the measured one in two of them, but three times too small in YFe₂, and in 29 crystals whose d ln m/d ln V was 1 or more, another meta-GGA found no magnetic order in half, and typically differed by a factor of two in the rest."}, "notes": ["The values leave out spin–orbit coupling.", "The remaining notes are on the crystal's structure and ground state.", "r²SCAN puts the magnetic metals Cr, Fe and Co too low in energy beside many of their compounds, so one that has been made can seem unstable, most of all where that element is among its competing phases.", "r²SCAN can give a metal moments that are too large, or that the real one lacks, and can choose the wrong order."], "values": {"log_moment_slope_with_log_volume": 1.76, "hydrostatic_bulk_modulus_GPa": 187}, "structure": {"cell": {"a": 6.441}, "sites": [["Hf", "8c", 0.25, 0.25, 0.25], ["Fe", "4a", 0, 0, 0], ["Ir", "4b", 0.5, 0.5, 0.5]], "relaxed_in": "r²SCAN", "starting_structure": "a calculated one from the Materials Project"}, "ground_state": {"method": "r²SCAN", "program": "dft", "energy_above_hull_meV_per_atom": 16, "magnetic_order": "ferromagnetic"}, "notes_on_the_results": {"notes": ["With 2% less and more volume (steps of 0.02 in ln V), and the shape and atoms relaxed, in the same magnetic order, the pressure changes by +3.89 and −3.59 GPa, which is a bulk modulus of 187 GPa.", "The integral of the spin density's size, which is 0.72 μB per atom, changes by −3.55% when squeezed and by +3.50% when stretched, so d ln m/d ln V is 1.76. The net moment changes by +0.001 and 0.000 μB per formula unit."]}, "run_times": {"this_property": ["r²SCAN relaxation in a fixed cell, 3 runs (4 atoms, 15×15×15 k-mesh, spin-polarised, 1 step): 9 to 13 s each on 16 vCPUs (AMD EPYC), summing to 33 s."]}}